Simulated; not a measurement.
{"series": "Ions by the loss of OH from SbOₙ(OH), in the gas", "what_changes": "the number of O ligands, n", "about": "These values are gathered from the members' own records, and the series may have further members that aren't given here. A pair of members is compared in the methods that have both. The methods disagree on it if two put it in opposite orders, each by more than any stated margin, and it's otherwise too close to tell if one is within that margin. Signs are counted likewise. A percentage is null where the mean size is within the margin. Agreement between methods doesn't show that they're right.", "quantities": [{"quantity": "the threshold at 0 K of dissociative attachment, with the electron on what is lost, in eV", "methods_and_checks": ["A threshold is the least energy that an electron has to bring for the parts at rest, with no barrier or resonance calculated, and a negative one means that the step gives out energy. Single points in PySCF, in a triple-zeta basis with diffuse functions (quadruple zeta for CCSD(T)), on ωB97X-D3(BJ) structures, with a shared spin–orbit shift and, unless the value is vertical, zero-point energy. A member may never have been made. Each ion has the lowest form that any start reached. Other isomers weren't searched for, and may lie lower. Thresholds of attachment aren't checked against measurements."], "members": [{"member": "e⁻ + Sb(OH) → Sb + OH⁻", "ωB97M-V": 1.35, "PBE0-D3(BJ)": 1.42, "r²SCAN-D4": 1.43, "B2GP-PLYP-D3(BJ)": 1.29, "CCSD(T)": 1.19}, {"member": "e⁻ + SbO(OH) → SbO + OH⁻", "ωB97M-V": 1.96, "PBE0-D3(BJ)": 2.01, "r²SCAN-D4": 2.02, "B2GP-PLYP-D3(BJ)": 1.88, "CCSD(T)": 1.91}, {"member": "e⁻ + SbO2(OH) → SbO2 + OH⁻", "ωB97M-V": 1.0, "PBE0-D3(BJ)": 1.09, "r²SCAN-D4": 1.1, "B2GP-PLYP-D3(BJ)": 1.16, "CCSD(T)": 1.25}], "agreement": {"margin": 0.05, "all methods": {"on_each_member's_sign": {"agree": 3, "disagree": 0}, "on_each_pair's_order": {"agree": 2, "disagree": 1}}, "PBE0-D3(BJ) against ωB97M-V": {"on_each_member's_sign": {"agree": 3, "disagree": 0}, "on_each_pair's_order": {"agree": 3, "disagree": 0}, "mean_difference": 0.07, "mean_absolute_difference_as_percent_of_the_mean_size": 4.9, "mean_absolute_difference_in_changes_between_members_as_percent_of_their_mean_size": 4.2}, "r²SCAN-D4 against ωB97M-V": {"on_each_member's_sign": {"agree": 3, "disagree": 0}, "on_each_pair's_order": {"agree": 3, "disagree": 0}, "mean_difference": 0.08, "mean_absolute_difference_as_percent_of_the_mean_size": 5.6, "mean_absolute_difference_in_changes_between_members_as_percent_of_their_mean_size": 4.2}, "B2GP-PLYP-D3(BJ) against ωB97M-V": {"on_each_member's_sign": {"agree": 3, "disagree": 0}, "on_each_pair's_order": {"agree": 3, "disagree": 0}, "mean_difference": 0.00667, "mean_absolute_difference_as_percent_of_the_mean_size": 7.0, "mean_absolute_difference_in_changes_between_members_as_percent_of_their_mean_size": 25.0}, "CCSD(T) against ωB97M-V": {"on_each_member's_sign": {"agree": 3, "disagree": 0}, "on_each_pair's_order": {"agree": 2, "disagree": 1}, "mean_difference": 0.0133, "mean_absolute_difference_as_percent_of_the_mean_size": 10.7, "mean_absolute_difference_in_changes_between_members_as_percent_of_their_mean_size": 42.7}}}, {"quantity": "the threshold at 0 K of dissociative ionisation, in eV", "methods_and_checks": ["A threshold is the least energy that an electron has to bring for the parts at rest, with no barrier or resonance calculated, and a negative one means that the step gives out energy. Single points in PySCF, in a triple-zeta basis with diffuse functions (quadruple zeta for CCSD(T)), on ωB97X-D3(BJ) structures, with a shared spin–orbit shift and, unless the value is vertical, zero-point energy. A member may never have been made. Each ion has the lowest form that any start reached. Other isomers weren't searched for, and may lie lower. The check that follows covers only the members that are marked as within it. On 16 measured thresholds of dissociative ionisation (of halomethanes, three hydrides and three carbonyls), ωB97M-V is off by a mean of 0.25 eV (2.1%), which passes the limit of 3% that was set beforehand, as do its trends."], "members": [{"member": "e⁻ + Sb(OH) → Sb⁺ + OH + 2 e⁻", "note": "One determinant may give only part of the spin–orbit lowering of the free Sb⁺, so thresholds that produce it may be too high.", "ωB97M-V": 11.64, "PBE0-D3(BJ)": 11.73, "r²SCAN-D4": 11.91, "B2GP-PLYP-D3(BJ)": 11.64, "CCSD(T)": 11.68}, {"member": "e⁻ + SbO(OH) → SbO⁺ + OH + 2 e⁻", "ωB97M-V": 11.79, "PBE0-D3(BJ)": 11.78, "r²SCAN-D4": 11.84, "B2GP-PLYP-D3(BJ)": 11.59, "CCSD(T)": 11.68}, {"member": "e⁻ + SbO2(OH) → SbO2⁺ + OH + 2 e⁻", "note": "ωB97M-V is 0.51 eV from CCSD(T) for this value, so the main value is unsure. The singlet of SbO2⁺ lies too close to its triplet to be sure of its spin.", "ωB97M-V": 12.74, "PBE0-D3(BJ)": 12.65, "r²SCAN-D4": 12.75, "B2GP-PLYP-D3(BJ)": 13.15, "CCSD(T)": 13.26}], "agreement": {"margin": 0.05, "all methods": {"on_each_member's_sign": {"agree": 3, "disagree": 0}, "on_each_pair's_order": {"agree": 2, "disagree": 1}}, "PBE0-D3(BJ) against ωB97M-V": {"on_each_member's_sign": {"agree": 3, "disagree": 0}, "on_each_pair's_order": {"agree": 2, "disagree": 0, "too_close_to_tell": 1}, "mean_difference": -0.00333, "mean_absolute_difference_as_percent_of_the_mean_size": 0.5, "mean_absolute_difference_in_changes_between_members_as_percent_of_their_mean_size": 16.4}, "r²SCAN-D4 against ωB97M-V": {"on_each_member's_sign": {"agree": 3, "disagree": 0}, "on_each_pair's_order": {"agree": 2, "disagree": 1}, "mean_difference": 0.11, "mean_absolute_difference_as_percent_of_the_mean_size": 0.9, "mean_absolute_difference_in_changes_between_members_as_percent_of_their_mean_size": 23.6}, "B2GP-PLYP-D3(BJ) against ωB97M-V": {"on_each_member's_sign": {"agree": 3, "disagree": 0}, "on_each_pair's_order": {"agree": 2, "disagree": 0, "too_close_to_tell": 1}, "mean_difference": 0.07, "mean_absolute_difference_as_percent_of_the_mean_size": 1.7, "mean_absolute_difference_in_changes_between_members_as_percent_of_their_mean_size": 55.5}, "CCSD(T) against ωB97M-V": {"on_each_member's_sign": {"agree": 3, "disagree": 0}, "on_each_pair's_order": {"agree": 2, "disagree": 0, "too_close_to_tell": 1}, "mean_difference": 0.15, "mean_absolute_difference_as_percent_of_the_mean_size": 1.9, "mean_absolute_difference_in_changes_between_members_as_percent_of_their_mean_size": 57.3}}}, {"quantity": "the threshold at 0 K of dissociative attachment, with the electron on what remains, in eV", "methods_and_checks": ["A threshold is the least energy that an electron has to bring for the parts at rest, with no barrier or resonance calculated, and a negative one means that the step gives out energy. Single points in PySCF, in a triple-zeta basis with diffuse functions (quadruple zeta for CCSD(T)), on ωB97X-D3(BJ) structures, with a shared spin–orbit shift and, unless the value is vertical, zero-point energy. A member may never have been made. Each ion has the lowest form that any start reached. Other isomers weren't searched for, and may lie lower. Thresholds of attachment aren't checked against measurements."], "members": [{"member": "e⁻ + Sb(OH) → Sb⁻ + OH", "ωB97M-V": 1.99, "PBE0-D3(BJ)": 1.94, "r²SCAN-D4": 1.96, "B2GP-PLYP-D3(BJ)": 2.06, "CCSD(T)": 1.99}, {"member": "e⁻ + SbO(OH) → SbO⁻ + OH", "ωB97M-V": 2.14, "PBE0-D3(BJ)": 1.98, "r²SCAN-D4": 1.99, "B2GP-PLYP-D3(BJ)": 2.2, "CCSD(T)": 2.23}, {"member": "e⁻ + SbO2(OH) → SbO2⁻ + OH", "ωB97M-V": -0.76, "PBE0-D3(BJ)": -0.7, "r²SCAN-D4": -0.66, "B2GP-PLYP-D3(BJ)": -0.73, "CCSD(T)": -0.61}], "agreement": {"margin": 0.05, "all methods": {"on_each_member's_sign": {"agree": 3, "disagree": 0}, "on_each_pair's_order": {"agree": 2, "disagree": 0, "too_close_to_tell": 1}}, "PBE0-D3(BJ) against ωB97M-V": {"on_each_member's_sign": {"agree": 3, "disagree": 0}, "on_each_pair's_order": {"agree": 2, "disagree": 0, "too_close_to_tell": 1}, "mean_difference": -0.05, "mean_absolute_difference_as_percent_of_the_mean_size": 5.5, "mean_absolute_difference_in_changes_between_members_as_percent_of_their_mean_size": 7.6}, "r²SCAN-D4 against ωB97M-V": {"on_each_member's_sign": {"agree": 3, "disagree": 0}, "on_each_pair's_order": {"agree": 2, "disagree": 0, "too_close_to_tell": 1}, "mean_difference": -0.0267, "mean_absolute_difference_as_percent_of_the_mean_size": 5.7, "mean_absolute_difference_in_changes_between_members_as_percent_of_their_mean_size": 8.6}, "B2GP-PLYP-D3(BJ) against ωB97M-V": {"on_each_member's_sign": {"agree": 3, "disagree": 0}, "on_each_pair's_order": {"agree": 3, "disagree": 0}, "mean_difference": 0.0533, "mean_absolute_difference_as_percent_of_the_mean_size": 3.3, "mean_absolute_difference_in_changes_between_members_as_percent_of_their_mean_size": 1.4}, "CCSD(T) against ωB97M-V": {"on_each_member's_sign": {"agree": 3, "disagree": 0}, "on_each_pair's_order": {"agree": 3, "disagree": 0}, "mean_difference": 0.08, "mean_absolute_difference_as_percent_of_the_mean_size": 4.9, "mean_absolute_difference_in_changes_between_members_as_percent_of_their_mean_size": 5.2}}}]}